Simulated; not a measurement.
{"formula": "Mg9InSn2", "space_group": "P4/mmm", "property": "relaxed structure and formation energy", "method": {"name": "r²SCAN", "program": "dft", "known_error": "On alloys and other crystals with few anions or none in our tests, it missed measured formation enthalpies by 0.05 eV per atom and volumes by 1.5% on average. Its competing phases and elements may have used any of our builds. Put on one zero, their energies agreed within 0.13 meV per atom in nine of ten, but about one magnetic run in fifty ended in another state."}, "notes": ["A learned potential took the relaxation's first steps, and DFT finished it. No distortion of lower symmetry was looked for, except any that an order of spins or orbitals brings, so the crystal may be unstable against one.", "The values with spin–orbit coupling rest on a further run, with no atom moved. All the others leave it out.", "The hull is built from a list of measured and predicted phases of these elements, in the same method. Most of those were relaxed by a learned potential and then loosely by DFT, which in a few left the potential's cell as it was.", "The states at the Fermi level are averaged over about 0.1 eV.", "A label such as Mg1 counts that element's sites, in the structure's order.", "The formation energy is relative to hcp Mg, tetragonal In and grey Sn.", "Our list of phases has no other structure of this formula, so none was compared.", "r²SCAN puts grey tin, the reference for Sn, about 0.1 eV per atom too far below white tin, the metal (against the real difference in Mehl et al., arXiv:2010.07168). So a metal's formation energy can be about 0.1 eV too high for each Sn atom, as our fit to measured intermetallics also finds, with a wide scatter. That changes its energy above the hull only where elemental Sn is a competing phase."], "structure": {"cell": {"a": 4.458, "c": 13.364}, "sites": [["Mg", "1a", 0, 0, 0], ["Mg", "2e", 0, 0.5, 0.5], ["Mg", "2g", 0, 0, 0.3333], ["Mg", "4i", 0, 0.5, 0.166], ["In", "1c", 0.5, 0.5, 0], ["Sn", "2h", 0.5, 0.5, 0.3331]], "relaxed_in": "r²SCAN", "before_relaxation": {"source": "a calculated one from the Alexandria database", "space_group": "P4/mmm", "cell": {"a": 4.499, "c": 13.457}, "sites": [["Mg", "1a", 0, 0, 0], ["Mg", "2e", 0, 0.5, 0.5], ["Mg", "2g", 0, 0, 0.335], ["Mg", "4i", 0, 0.5, 0.1667], ["In", "1c", 0.5, 0.5, 0], ["Sn", "2h", 0.5, 0.5, 0.3332]]}}, "values": {"formation_energy_eV_per_atom": -0.129, "energy_above_hull_meV_per_atom": 38, "cohesive_energy_eV_per_atom": 2.16, "band_gap_eV": 0.0, "states_at_fermi_level_per_eV_per_atom": 0.32, "unenhanced_sommerfeld_coefficient_mJ_per_K2_per_mol_of_atoms": 0.76, "density_g_per_cm3": 3.57, "volume_Å3_per_atom": 22.13, "magnetic_order": "none", "formation_energy_with_spin_orbit_eV_per_atom": -0.13, "band_gap_with_spin_orbit_eV": 0.0, "states_at_fermi_level_with_spin_orbit_per_eV_per_atom": 0.32, "dimensions_of_bonding": 3, "is_polar": false, "nearest_neighbours_Å": {"Mg–In": 3.14, "Mg–Mg": 3.14, "Mg–Sn": 3.15}, "neighbours": {"Mg1": "8 Mg at 3.14 Å and 4 In at 3.15 Å [cuboctahedron]", "Mg2": "8 Mg at 3.15 Å and 4 Sn at 3.15 Å [cuboctahedron]", "Mg3": "8 Mg (4 at 3.15 and 4 at 3.16 Å) and 4 Sn at 3.15 Å [cuboctahedron]", "Mg4": "8 Mg (2 at 3.14, 4 at 3.15 and 2 at 3.16 Å), 2 In at 3.14 Å and 2 Sn at 3.15 Å [cuboctahedron]", "In": "12 Mg (8 at 3.14 and 4 at 3.15 Å) [cuboctahedron]", "Sn": "12 Mg at 3.15 Å [cuboctahedron]"}, "lowest_mixture_of_other_formulas": [{"formula": "Mg2Sn", "space_group": "Fm-3m", "share_of_atoms": 0.5, "formation_energy_eV_per_atom": -0.26, "structure_is_from": "the Materials Project"}, {"formula": "Mg3In", "space_group": "Pm-3m", "share_of_atoms": 0.333, "formation_energy_eV_per_atom": -0.111, "structure_is_from": "the Materials Project"}, {"formula": "Mg", "share_of_atoms": 0.167}], "energy_above_that_mixture_meV_per_atom": 38}, "notes_on_the_results": {"notes": ["The relaxed crystal is itself among the listed phases, one from Alexandria.", "No moments survive from a start with parallel spins."]}, "run_times": {"relaxation_and_ground_state": ["The learned potential PET-MAD, first guess at the structure, which DFT may not use (12 atoms): 13 s on 4 vCPUs (AMD EPYC).", "r²SCAN single point, 4 runs (12 atoms): from 8 s (128 k-points, light settings) to 21 s (324 k-points) on 4 vCPUs (AMD EPYC), summing to 60 s.", "r²SCAN relaxation, 2 runs (12 atoms): 9 s (144 k-points, 5 steps) and 13 s (324 k-points, 4 steps) on 16 vCPUs (AMD EPYC).", "r²SCAN single point with band energies (12 atoms, 243 k-points, bands at 103 k-points): 10 s on 16 vCPUs (AMD EPYC).", "r²SCAN single point with density of states (12 atoms, 147 k-points, 1,176-point k-mesh for the density of states): 10 s on 16 vCPUs (AMD EPYC).", "r²SCAN+SOC single point with density of states (12 atoms, 147 k-points, 1,176-point k-mesh for the density of states): 30 s on 16 vCPUs (AMD EPYC).", "Together these used 24 vCPU-minutes."]}}